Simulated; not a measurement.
{"formula": "Zn2MoO4(SeO3)", "space_group": "P2_1", "property": "thermal expansion", "method": {"name": "the quasi-harmonic approximation to first order (Grüneisen's relation), by finite displacements in r²SCAN", "program": "The DFT code for the forces and stresses, with our own scripts for the phonons and their sums", "known_error": "In our test of r²SCAN on 31 insulators without moments, mostly simple and all bonded in three dimensions, which left out unsettled results, the mean coefficient near 300 K was typically 9% from the measured one, and nine in ten were within 20%."}, "notes": ["Wavevectors q are in the reciprocal axes of the conventional cell.", "The remaining notes are on the crystal's structure and ground state.", "In a wide-gap oxide of Ti, V, Nb, Ta, Mo or W, the gap in r²SCAN is typically 0 to 15% below the measured edge of absorption, by our tests."], "caution": "Some of these results are doubtful; see the notes after them.", "structure": {"cell": {"a": 5.146, "b": 8.321, "c": 7.228, "beta": 98.66}, "sites": [["Zn", "2a", 0.0345, 0, 0.2726], ["Zn", "2a", 0.4394, 0.1767, 0.9853], ["Mo", "2a", 0.4272, 0.665, 0.4836], ["Se", "2a", 0.0391, 0.8783, 0.8854], ["O", "2a", 0.1664, 0.3426, 0.9512], ["O", "2a", 0.2043, 0.6993, 0.8799], ["O", "2a", 0.2206, 0.514, 0.5517], ["O", "2a", 0.2522, 0.846, 0.4498], ["O", "2a", 0.2594, 0.9773, 0.0489], ["O", "2a", 0.2946, 0.1869, 0.338], ["O", "2a", 0.478, 0.109, 0.7327]], "relaxed_in": "r²SCAN", "starting_structure": "a measured one from the Crystallography Open Database"}, "values": {"mean_linear_expansion_at_300_K_1e-6_per_K": null}, "ground_state": {"method": "r²SCAN", "program": "dft", "energy_above_hull_meV_per_atom": 0, "magnetic_order": "none"}, "notes_on_the_results": {"notes": ["The expansion isn't settled, since its modes vary too much over the zone: a set of wavevectors and a finer one give mean linear coefficients of 9.6 and 9.0 × 10⁻⁶/K, and differ by up to 4.5 in one direction. The numbers that follow may be far off, and aren't counted as results. The phonons are frozen waves at 6 special wavevectors, in supercells of up to 88 atoms, with the crystal pulled and pushed by up to 0.8%. As a check, a set that samples the zone more coarsely (2 special wavevectors, in supercells of up to 44 atoms) gives a mean coefficient of 9.6 × 10⁻⁶/K and a mean Grüneisen parameter of 0.54, both at 300 K. In one direction the two sets' coefficients differ by up to 4.5 × 10⁻⁶/K. Both sets were chosen from the lattice alone, since none of the learned potentials could guide the choice.", "At 300 K the mean linear coefficient is 9.0 × 10⁻⁶/K: 3.8 along a, 30.5 along b and −9.4 along c. The mean coefficient is 5.0 at 100 K, 7.8 at 200 K, 9.7 at 400 K and 10.0 at 500 K. By 700 K its length in one direction has changed by over 1.7%, beyond which this first-order theory isn't trusted. At face value, and if the crystal stays solid, it gives 10.4 at 700 K, 10.6 at 1000 K, 10.7 at 1300 K and an average of 10.2 from 300 to 1000 K, which isn't counted as a result. The modes and the stiffness are kept as at 0 K, so above 300 K a real crystal's coefficient usually rises further than these do.", "At 300 K the coefficient is the mean Grüneisen parameter, 0.51, times the heat capacity, 2.26 J/(K cm³), over three times the bulk modulus, 42.4 GPa by Reuss's bound, all at the volume that zero-point motion gives at 0 K. The first two multiply to the thermal pressure coefficient, by which the pressure rises at fixed volume: 1.15 MPa/K. The full quasi-harmonic approximation, which lets the crystal soften as it swells, gives 10.0 × 10⁻⁶/K, and in insulators tends to overshoot. Here the full approximation takes each frequency as a straight line in the strain. In our test on seven cubic crystals, a fifth to a third of its rise over the first-order value came from that simplification.", "The lowest third of the modes, at 107 cm⁻¹ on average and with 41% of their kinetic energy on O, have a Grüneisen parameter of 0.57, and add 4.3 × 10⁻⁶/K to the mean coefficient. For the middle third (276 cm⁻¹, 64% on O) those are 0.42 and 2.8, and for the highest (690 cm⁻¹, 86% on O) 0.56 and 2.0. In the coarser set of wavevectors the parameters differ from these by up to 0.09, and the frequencies by up to 1%. Modes with a negative Grüneisen parameter cancel 5% of what the rest adds. In the coarser set that share is 1%.", "In so low a symmetry the expansion's principal directions needn't be the cell's axes. The three principal coefficients are −11.6, 8.1 and 30.5 × 10⁻⁶/K at 300 K. The lowest lies at 62° to a, 90° to b and 19° to c, and the highest at 90° to a, 0° to b and 90° to c. At that rate β changes by −0.82° for each 1000 K.", "Zero-point motion changes the static crystal's volume by +0.64%, and warming to 300 K by a further +0.52%, which makes 14.07 Å³ per atom. That takes the bulk modulus from the static crystal's 43.7 GPa to 40.5. The heat capacity at 300 K is 19.0 J/(K·mol of atoms) at constant volume, and 19.1 at constant pressure.", "The calculated modes' frequencies follow, in cm⁻¹ at the volume of 0 K, with each one's Grüneisen parameter under an even pressure in brackets. At q = (0, 1/2, 0), which stands for 12.5% of the zone: 2 × 46 (0.15), 2 × 47 (2.20), 2 × 55 (1.37), 2 × 82 (−0.05), 2 × 98 (0.43), 2 × 109 (1.12), 2 × 120 (−0.03), 2 × 131 (0.57), 2 × 143 (0.86), 2 × 157 (−0.06), 2 × 165 (1.07), 2 × 182 (0.37), 2 × 195 (0.68), 2 × 210 (1.02), 2 × 233 (0.41), 2 × 268 (−0.01), 2 × 292 (0.54), 2 × 304 (0.16), 2 × 313 (0.19), 2 × 326 (0.14), 2 × 353 (0.17), 2 × 366 (0.11), 2 × 406 (0.84), 2 × 425 (0.80), 2 × 482 (1.49), 2 × 540 (0.54), 2 × 692 (0.27), 2 × 725 (0.11), 2 × 785 (0.13), 2 × 821 (0.21), 2 × 870 (0.19), 2 × 912 (0.10), 2 × 945 (0.11). At q = (0, 1/2, 1/2), which stands for 12.5% of the zone: 2 × 44 (1.45), 2 × 50 (−1.17), 2 × 58 (0.43), 2 × 84 (0.52), 2 × 90 (0.17), 2 × 103 (0.20), 2 × 117 (0.46), 2 × 130 (0.50), 2 × 146 (0.49), 2 × 160 (0.88), 2 × 166 (1.12), 2 × 179 (0.76), 2 × 198 (1.02), 2 × 216 (0.57), 2 × 230 (0.64), 2 × 269 (0.19), 2 × 284 (−0.08), 2 × 307 (0.12), 2 × 313 (0.25), 2 × 331 (0.23), 2 × 355 (0.15), 2 × 371 (0.09), 2 × 402 (0.89), 2 × 416 (0.82), 2 × 483 (1.42), 2 × 549 (0.60), 2 × 690 (0.28), 2 × 711 (0.15), 2 × 793 (0.15), 2 × 820 (0.20), 2 × 870 (0.15), 2 × 913 (0.09), 2 × 949 (0.15). At q = (1/4, 1/2, 0), which stands for 25.0% of the zone: 2 × 47 (0.32), 2 × 58 (1.28), 2 × 73 (0.53), 2 × 87 (0.95), 2 × 96 (0.82), 2 × 112 (0.58), 2 × 121 (0.30), 2 × 130 (0.51), 2 × 144 (0.51), 2 × 154 (0.43), 2 × 163 (0.89), 2 × 180 (0.54), 2 × 192 (0.86), 2 × 207 (0.79), 2 × 231 (0.59), 2 × 269 (0.19), 2 × 288 (0.36), 2 × 304 (0.06), 2 × 313 (0.22), 2 × 329 (0.26), 2 × 351 (0.19), 2 × 370 (0.20), 2 × 404 (0.85), 2 × 418 (0.67), 2 × 481 (1.50), 2 × 540 (0.55), 2 × 694 (0.27), 2 × 733 (0.14), 2 × 789 (0.12), 2 × 822 (0.16), 2 × 858 (0.14), 2 × 908 (0.15), 2 × 949 (0.11). At q = (1/4, 1/2, −1/2), which stands for 25.0% of the zone: 2 × 49 (−1.55), 2 × 63 (0.65), 2 × 71 (1.28), 2 × 76 (1.09), 2 × 92 (0.39), 2 × 109 (0.61), 2 × 123 (0.58), 2 × 135 (−0.06), 2 × 144 (0.88), 2 × 150 (0.50), 2 × 166 (0.65), 2 × 180 (1.40), 2 × 190 (0.90), 2 × 215 (0.63), 2 × 232 (0.55), 2 × 275 (0.14), 2 × 282 (0.18), 2 × 304 (0.29), 2 × 315 (0.06), 2 × 333 (0.29), 2 × 351 (0.20), 2 × 372 (0.16), 2 × 401 (0.84), 2 × 416 (0.75), 2 × 483 (1.45), 2 × 542 (0.55), 2 × 693 (0.28), 2 × 716 (0.13), 2 × 793 (0.15), 2 × 823 (0.14), 2 × 864 (0.11), 2 × 907 (0.15), 2 × 950 (0.13). At q = (1/2, 1/2, 0), which stands for 12.5% of the zone: 2 × 53 (0.09), 2 × 66 (1.09), 2 × 78 (0.68), 2 × 91 (0.65), 2 × 102 (0.79), 2 × 112 (0.56), 2 × 119 (0.53), 2 × 134 (0.49), 2 × 146 (0.45), 2 × 154 (0.63), 2 × 162 (0.91), 2 × 170 (0.57), 2 × 192 (1.26), 2 × 204 (0.84), 2 × 231 (0.45), 2 × 266 (0.18), 2 × 285 (0.32), 2 × 305 (0.07), 2 × 319 (0.24), 2 × 328 (0.31), 2 × 348 (0.18), 2 × 373 (0.26), 2 × 402 (0.88), 2 × 414 (0.51), 2 × 482 (1.52), 2 × 540 (0.54), 2 × 695 (0.27), 2 × 741 (0.16), 2 × 792 (0.14), 2 × 824 (0.10), 2 × 849 (0.12), 2 × 904 (0.18), 2 × 950 (0.11). At q = (1/2, 1/2, 1/2), which stands for 12.5% of the zone: 2 × 51 (−0.51), 2 × 58 (0.56), 2 × 77 (0.20), 2 × 83 (0.66), 2 × 102 (1.07), 2 × 112 (0.80), 2 × 124 (0.90), 2 × 132 (0.31), 2 × 151 (0.77), 2 × 153 (0.60), 2 × 160 (0.75), 2 × 171 (0.97), 2 × 191 (0.94), 2 × 209 (0.50), 2 × 236 (0.74), 2 × 268 (0.05), 2 × 286 (0.40), 2 × 308 (0.13), 2 × 316 (0.20), 2 × 335 (0.40), 2 × 348 (0.14), 2 × 373 (0.22), 2 × 400 (0.78), 2 × 415 (0.70), 2 × 484 (1.45), 2 × 535 (0.50), 2 × 695 (0.27), 2 × 721 (0.12), 2 × 793 (0.16), 2 × 825 (0.10), 2 × 857 (0.09), 2 × 903 (0.19), 2 × 951 (0.12).", "In DFT the crystal has no imaginary mode at the wavevectors that were calculated for these numbers, at the volume that it has at rest. But in the learned potentials PET-OMAD, PET-MAD and PET-OMat, which relax the structure in place of DFT, the crystal has imaginary modes of 43i, 39i and 35i cm⁻¹ at rest or under a slight strain. None of the distortions that DFT tried, which a separate search in learned potentials chose and which were frozen in with nothing relaxed, lowers its energy by as much as 0.3 meV per atom. If it has a very soft mode after all, so few wavevectors miss what that adds. Left out are defects, melting and other changes of phase, and any anharmonicity beyond the modes' shift with strain.", "A separate calculation of its harmonic spectrum, by frozen waves, found no imaginary mode at its own wavevectors."]}, "run_times": {"this_property": ["The learned potential PET-OMAD, relaxation, and quasi-harmonic phonons in supercells (22-atom unit cell): 2.8 min on 16 vCPUs (AMD EPYC).", "The learned potential PET-MAD, relaxation, and quasi-harmonic phonons in supercells (22-atom unit cell): 4.0 min on 16 vCPUs (AMD EPYC).", "The learned potential PET-OMat, relaxation, and quasi-harmonic phonons in supercells (22-atom unit cell): 2.8 min on 16 vCPUs (AMD EPYC).", "The learned potential PET-MAD, search for soft phonons and shears in small supercells, with nothing relaxed (22-atom unit cell, 8 irreducible q-points): 2.4 min on 4 vCPUs (AMD EPYC).", "The learned potential PET-OMat, search for soft phonons and shears in small supercells, with nothing relaxed (22-atom unit cell, 8 irreducible q-points): 94 s on 4 vCPUs (AMD EPYC).", "r²SCAN single point, 1685 runs: from 6 s (22 atoms, 84 k-points) to 64 s (88 atoms, 8 k-points) on 16 vCPUs, summing to 9.2 h.", "Together these used 150 vCPU-hours."]}}